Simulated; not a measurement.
{"formula": "Ag2MgInF7", "space_group": "Imma", "property": "Bader charges", "method": {"name": "r²SCAN, with Bader's analysis of the density", "program": "our DFT code", "known_error": "In our tests on over 100 crystals, our DFT code's and VASP's mean charges of an element differed by 0.01 e in the median, and by about 0.3 e at most, in perchlorates, where our DFT code's match a calculation with all the electrons."}, "notes": ["Sites are numbered by element in the order of the structure's list, and are given only where an element's atoms differ by 0.05 e or more.", "A Bader charge is not an oxidation state: in a salt it's usually smaller, and in an alloy it also counts how the atoms share the space.", "Our own script averages the atoms' charges, and gives any maximum of the density on a bond between two like atoms of a non-metal or metalloid to those atoms.", "The remaining notes are on the crystal's structure and ground state.", "r²SCAN puts Cu's and Ag's filled d levels too high, so such a compound's gap is typically 1 to 2 eV too narrow, and can close."], "values": {"mean_charges_e": {"Ag": 0.81, "Mg": 1.8, "In": 2.2, "F": -0.8}, "charges_of_unlike_sites_e": {"F1": -0.88, "F2": -0.76, "F3": -0.81}, "mean_basin_volumes_Å3": {"Ag": 20.0, "Mg": 4.4, "In": 11.2, "F": 14.1}}, "structure": {"cell": {"a": 7.466, "b": 10.582, "c": 7.803}, "sites": [["Ag", "4a", 0, 0, 0], ["Ag", "4c", 0.25, 0.25, 0.25], ["Mg", "4d", 0.25, 0.25, 0.75], ["In", "4b", 0, 0, 0.5], ["F", "4e", 0, 0.25, 0.8153], ["F", "8h", 0, 0.1012, 0.269], ["F", "16j", 0.2073, 0.1191, 0.5709]], "relaxed_in": "r²SCAN", "starting_structure": "a calculated one from the Materials Cloud three-dimensional crystals database, as copied in the data set Massive Atomic Diversity"}, "ground_state": {"method": "r²SCAN", "program": "our DFT code", "energy_above_hull_meV_per_atom": 9, "magnetic_order": "none"}, "run_times": {"this_property": ["Our DFT code, r²SCAN single point with Bader charges (22 atoms, 5×5×5 k-mesh): 27 s on 4 vCPUs (AMD EPYC)."]}}